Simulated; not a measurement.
{"formula": "CaEuAl3O7", "space_group": "P2_1", "property": "refractive index and optical absorption", "method": {"name": "r²SCAN by independent particles, moved to HSE06's gap, without excitons, local fields, phonons or spin–orbit coupling", "program": "dft", "known_error": "We have no test on magnets, and in our tests on 54 other crystals with direct gaps over 1.2 eV, it missed the refractive index measured below the gap by 3% on average."}, "notes": ["Spin–orbit coupling, which is left out, splits a partly filled f shell, and may change the gap and this spectrum markedly.", "The onsets share the error of HSE06's gap. We have no test on trivalent europium, whose empty 4f level may set the gap, and in our tests on three chalcogenides of divalent europium, whose gaps start from 4f levels, HSE06 was 1 to 1.5 eV narrower than the measured gap.", "Coordinates of k are in the reciprocal axes of the conventional cell.", "The remaining notes are on the crystal's structure and ground state.", "r²SCAN puts Eu's filled 4f levels too high, which narrows the gap of a compound of divalent Eu or closes it, and its volume can be 5% too small. It also binds trivalent Eu too weakly, by about 0.6 eV for each Eu atom beyond its usual error, in our test against measurement.", "Beside the open 4f shell of trivalent Ce, Eu or Yb, the gap in r²SCAN usually opens at the 4f levels, and was 4 to 8 times too narrow in our tests on five oxides.", "r²SCAN can choose the wrong magnetic order, or give one to a crystal that really has none."], "caution": "Some of these results are doubtful; see the notes after them.", "structure": {"cell": {"a": 5.092, "b": 7.72, "c": 7.729, "beta": 89.69}, "sites": [["Ca", "2a", 0.023, 0, 0.4203], ["Eu", "2a", 0.0051, 0.6801, 0.0939], ["Al", "2a", 0.4549, 0.4859, 0.8923], ["Al", "2a", 0.463, 0.1982, 0.6054], ["Al", "2a", 0.5013, 0.8413, 0.7584], ["O", "2a", 0.1974, 0.6983, 0.3786], ["O", "2a", 0.2047, 0.9816, 0.099], ["O", "2a", 0.2843, 0.4212, 0.0826], ["O", "2a", 0.3044, 0.6878, 0.8636], ["O", "2a", 0.3037, 0.008, 0.6773], ["O", "2a", 0.3124, 0.3535, 0.7375], ["O", "2a", 0.3228, 0.2349, 0.4033]], "relaxed_in": "r²SCAN", "starting_structure": "a guess, made by putting other elements into another crystal's structure, and relaxing or resizing it with learned potentials"}, "values": {"refractive_index_at_long_wavelengths": 1.71, "electronic_permittivity": 2.93, "refractive_index_at_589_nm": 1.75, "refractive_index_at_589_nm_by_polarisation": {"at 18° from a": 1.72, "at 18° from c": 1.75, "along b": 1.77}, "birefringence_at_long_wavelengths": 0.034, "birefringence_at_589_nm": 0.053, "abbe_number": 21, "onset_of_direct_absorption_at_1_per_μm_eV": 3.24, "onset_above_band_gap_eV": 0.02, "onset_of_direct_absorption_at_10_per_μm_eV": 3.33, "direct_absorption_at_589_nm_per_μm": 0, "efficiency_of_an_ideal_solar_cell_0.5_μm_thick_by_direct_absorption_percent": 2.6}, "ground_state": {"method": "r²SCAN", "program": "dft", "energy_above_hull_meV_per_atom": 24, "magnetic_order": "ferromagnetic", "kind_of_order_is_decided_in_this_method": false}, "notes_on_the_results": {"notes": ["Every transition is moved up by 2.58 eV, which makes the least direct gap 3.24 eV, as in HSE06. That is also its band gap, to within 0.02 eV.", "The transition across r²SCAN's least direct gap, at the zone-boundary point k = (0.5, 0, 0.5), is weak: its Kane energy 2|p|²/m is 0.01 eV, as a mean over polarisations. No transition at that point up to 3.0 eV higher has a mean Kane energy of 1 eV. But absorption is strong just above that gap, so the transition across the least direct gap doesn't describe the edge.", "Some polarisation reaches 1 per μm at 3.24 eV, and at 3.32 eV all of them do, a spread of 0.08 eV. The first polarisation lies along b and the last at 11° from a, 90° apart.", "Up to 10 eV, the mean ε₂, smoothed by 0.1 eV, has peaks of 0.81 at 3.4 eV and 0.95 at 3.9 eV.", "The shift exceeds the gap that it corrects, so the strength of the absorption near the edge is uncertain. Where that absorption is strong, the index is uncertain too, even at long wavelengths. In a magnet one shift for all transitions is crude, and those within an ion's own shell, which colour many such crystals, are missing. r²SCAN misplaces the f levels of Eu, so the transitions from or to them are unreliable.", "The remaining notes are on the crystal's structure and ground state.", "Its Eu has a moment of about 6 μB, which marks it as trivalent, or nearly so. The real trivalent ion has no moment in its ground state, since its orbital moment, which is left out here, cancels its spin. r²SCAN also puts its one empty majority-spin 4f level at or just above the Fermi level, which closes any real gap or makes it far too narrow.", "The magnetic order is undecided, since the lowest states are too close to rank with confidence."]}, "run_times": {"this_property": ["HSE06 single point with band energies (24 atoms, 24 k-points, bands at 6 k-points, spin-polarised): 2.2 min on 16 vCPUs (Intel Xeon).", "r²SCAN single point with independent-particle optics (24 atoms, 128 k-points, 186 bands, k·p interpolation between the k-points, spin-polarised): 2.4 min on 16 vCPUs (Intel Xeon).", "r²SCAN single point with independent-particle optics (24 atoms, 128 k-points, 1 k-point for the optics, 65 empty bands, spin-polarised): 86 s on 16 vCPUs (AMD EPYC).", "Together these used 98 vCPU-minutes."]}}